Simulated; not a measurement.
{"formula": "Y2Pt4SnGe3", "space_group": "P-4m2", "property": "optical response and colour of a metal", "method": {"name": "r²SCAN", "program": "dft", "known_error": "In our tests on 21 metals, its reflectance near 633 nm missed the measured one by 4 percentage points in the median, but by 19 to 28 in copper, TiN and AuAl₂, and in an earlier test by 38 in VN."}, "notes": ["The spectrum is that of independent particles, without local fields or spin–orbit coupling. The free electrons' damping isn't calculated, but taken as 0.1 eV. The transitions between bands are smeared by 0.1 eV, and their lifetimes, which would smooth peaks and dips, are left out.", "A reflectance is a flat surface's at normal incidence, and the colour is that of its mirror reflection in daylight. They and ε are means over polarisations. The film is free-standing and has that mean ε, and the sunlight is AM1.5G. The sphere is far smaller than the wavelength, and a value for a range is a mean over photon energy.", "The lowest plasmon is taken as the first energy at which ε₁ rises through zero with an ε₂ under 2, or under 5 if that zero is sharp. The strongest peak of energy loss can lie far higher. Over 8 eV ε₁ often grazes zero, so the plasmon can be many eV wide, and another zero could have counted. Its energy hasn't been tested against measurement."], "values": {"unscreened_plasma_energy_of_free_electrons_eV": 4.65, "least_unscreened_plasma_energy_over_polarisations_eV": 4.54, "polarisation_of_plasmon_and_onset": "none, as they are those of the mean ε", "lowest_plasmon_eV": 15.64, "interband_onset_eV": null, "reflectance_percent": {"450 nm": 41, "550 nm": 45, "633 nm": 55, "650 nm": 57}, "permittivity_at_633_nm": {"ε1": -4.1, "ε2": 15}, "interband_ε2": {"0.5 eV": 38, "0.75 eV": 21, "1 eV": 19, "1.25 eV": 19, "1.5 eV": 17, "2 eV": 14, "3 eV": 11, "5 eV": 8.4}, "plasmonic_quality_−ε1/ε2_at_633_nm": 0.28, "colour_CIELAB": {"L*": 74, "a*": 5, "b*": 7, "C*": 8}, "sunlight_absorbed_by_an_opaque_piece_percent": 45, "daylight_through_a_10_nm_film_percent": 35, "width_of_hyperbolic_range_eV": 0.0, "absorption_of_a_small_sphere_in_water_um2_per_um3": {"400 to 700 nm": 19, "700 to 1350 nm": 7.0}, "mean_interband_ε2_from_800_to_2500_nm": 21}, "structure": {"cell": {"a": 4.158, "c": 11.029}, "sites": [["Y", "2g", 0, 0.5, 0.232], ["Pt", "1a", 0, 0, 0], ["Pt", "1b", 0.5, 0.5, 0], ["Pt", "2g", 0, 0.5, 0.6507], ["Sn", "1c", 0.5, 0.5, 0.5], ["Ge", "1d", 0, 0, 0.5], ["Ge", "2g", 0, 0.5, 0.8684]], "relaxed_in": "r²SCAN", "starting_structure": "a calculated one from the Alexandria database"}, "ground_state": {"method": "r²SCAN", "program": "dft", "energy_above_hull_meV_per_atom": 64, "magnetic_order": "none"}, "notes_on_the_results": {"notes": ["The free electrons' plasma energy is 4.65 eV (4.7 across c and 4.5 along c). The mean ε₁ first rises through zero at 1.50 eV, but with an ε₂ of 18 that is too damped to count as a plasmon. The lowest zero that is sharp, or has little loss, is the plasmon at 15.64 eV.", "The mean ε₂ of the transitions between bands is already over 1 at 0.3 eV, the lowest energy that is looked at, so no onset is given. A clear window, in which it stays under 1 just above the plasmon, is looked for only where the plasmon lies under 5 eV.", "At 633 nm, depending on the polarisation, it reflects 56% across c and 52% along c, a contrast of 4 points.", "The absorption of a small sphere of it in water has no strong, clear peak between 0.5 and 5 eV, but rises to 49 μm² per μm³ by 5 eV. The sphere's plasmon needs ε₁ near −3.5 and a small ε₂.", "From 4.86 eV to 6.12 eV, ε₁ is negative for one polarisation and positive for another, and that is the widest of several such stretches. But to count as hyperbolic it has to be larger in size than ε₂ in both, and no such range is 0.05 eV wide. Within that stretch it comes nearest at 5.48 eV, where ε is 1.6 + 8.0i across c and −2.0 + 8.2i along c."]}, "run_times": {"this_property": ["r²SCAN single point with independent-particle optics (10 atoms, 324 k-points, 162-point k-mesh for the optics, 164 bands, k·p interpolation between the k-points): 2.9 min on 4 vCPUs (Intel Xeon)."]}}